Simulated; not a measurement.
{"formula": "PdPtAl2", "space_group": "P2_1", "property": "optical response and colour of a metal", "method": {"name": "r²SCAN", "program": "dft", "known_error": "In our tests on 21 metals, its reflectance near 633 nm missed the measured one by 4 percentage points in the median, but by 19 to 28 in copper, TiN and AuAl₂, and in an earlier test by 38 in VN."}, "notes": ["The spectrum is that of independent particles, without local fields or spin–orbit coupling. The free electrons' damping isn't calculated, but taken as 0.1 eV. The transitions between bands are smeared by 0.1 eV, and their lifetimes, which would smooth peaks and dips, are left out.", "A reflectance is a flat surface's at normal incidence, and the colour is that of its mirror reflection in daylight. They and ε are means over polarisations. The film is free-standing and has that mean ε, and the sunlight is AM1.5G. The sphere is far smaller than the wavelength, and a value for a range is a mean over photon energy. The dip is the lowest clear local minimum from 390 to 750 nm, and its place is only rough.", "The lowest plasmon is taken as the first energy at which ε₁ rises through zero with an ε₂ under 2, or under 5 if that zero is sharp. The strongest peak of energy loss can lie far higher. Over 8 eV ε₁ often grazes zero, so the plasmon can be many eV wide, and another zero could have counted. Its energy hasn't been tested against measurement."], "structure": {"cell": {"a": 4.871, "b": 4.868, "c": 4.87, "beta": 90.5}, "sites": [["Pd", "2a", 0.0977, 0, 0.1489], ["Pt", "2a", 0.3972, 0.1992, 0.6521], ["Al", "2a", 0.096, 0.5073, 0.3444], ["Al", "2a", 0.407, 0.6951, 0.8447]], "relaxed_in": "r²SCAN", "starting_structure": "a calculated one from the Open Quantum Materials Database"}, "values": {"unscreened_plasma_energy_of_free_electrons_eV": 3.32, "least_unscreened_plasma_energy_over_polarisations_eV": 3.11, "polarisation_of_plasmon_and_onset": "in the direction in which the crystal conducts best", "lowest_plasmon_eV": 19.48, "interband_onset_eV": null, "reflectance_percent": {"450 nm": 47, "550 nm": 45, "633 nm": 54, "650 nm": 56}, "permittivity_at_633_nm": {"ε1": -1.8, "ε2": 18}, "dip_in_reflectance": {"wavelength_nm": 520, "reflectance_percent": 42}, "interband_ε2": {"0.5 eV": 11, "0.75 eV": 20, "1 eV": 30, "1.25 eV": 43, "1.5 eV": 33, "2 eV": 17, "3 eV": 15, "5 eV": 7.0}, "plasmonic_quality_−ε1/ε2_at_633_nm": 0.1, "colour_CIELAB": {"L*": 74, "a*": 8, "b*": 1, "C*": 8}, "sunlight_absorbed_by_an_opaque_piece_percent": 46, "daylight_through_a_10_nm_film_percent": 30, "width_of_hyperbolic_range_eV": 0.0, "absorption_of_a_small_sphere_in_water_um2_per_um3": {"400 to 700 nm": 14, "700 to 1350 nm": 3.8}, "mean_interband_ε2_from_800_to_2500_nm": 29}, "ground_state": {"method": "r²SCAN", "program": "dft", "energy_above_hull_meV_per_atom": 0, "magnetic_order": "none"}, "notes_on_the_results": {"notes": ["The free electrons' plasma energy is 3.32 eV (3.5 at 37° from a, 3.3 along b and 3.1 at 37° from c). The plasmon is given for light polarised in the direction in which the crystal conducts best. That polarisation's ε₁ first rises through zero at 0.55 eV, but with an ε₂ of 22 that is too damped to count as a plasmon. The lowest zero that is sharp, or has little loss, is the plasmon at 19.48 eV.", "Up to 8 eV, the mean ε₂ of the transitions between bands has local peaks of 43 at 1.3 eV and 17 at 2.7 eV. For light polarised in the direction in which the crystal conducts best, the ε₂ of the transitions between bands is already over 1 at 0.3 eV, the lowest energy that is looked at, so no onset is given. A clear window, in which it stays under 1 just above the plasmon, is looked for only where the plasmon lies under 5 eV.", "At 633 nm, by axis, ε is −4.5 + 18i along b, −1.3 + 16i at 37° from c and 0.45 + 19i at 37° from a. Depending on the polarisation, the reflectance runs from 52 to 57%, a contrast of 5 points.", "Between 0.5 and 5 eV, a small sphere of it in water absorbs with its most prominent peak at 2.24 eV, where its cross-section for each volume is 16 μm² per μm³ and ε is −0.41 + 13i for the polarisation that absorbs most. By 5 eV that cross-section has risen further, to 66. The sphere's plasmon needs ε₁ near −3.5 and a small ε₂.", "From 6.89 eV to 8 eV, the highest that is looked at, ε₁ is negative for one polarisation and positive for another, and that is the widest of several such stretches. But to count as hyperbolic it has to be larger in size than ε₂ in both, and no such range is 0.05 eV wide. Within that stretch it comes nearest at 7.65 eV, where ε is −0.21 + 5.7i at 26° from c and 0.20 + 5.6i at 26° from a."]}, "run_times": {"this_property": ["r²SCAN single point with independent-particle optics (8 atoms, 500 k-points, 100 bands, k·p interpolation between the k-points): 2.0 min on 4 vCPUs (AMD EPYC)."]}}